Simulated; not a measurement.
{"formula": "La2FeAl4Ge2", "space_group": "I4/mmm", "property": "plasma frequency and Fermi velocity", "method": {"name": "r²SCAN", "program": "The DFT code and BoltzTraP2 26.3.1", "known_error": "In our tests on 28 metals, its plasma frequencies missed the measured ones by 13% in the median and were mostly too high, most of all in the magnets Fe and FeSn, at 1.7 and 2.6 times the measured."}, "notes": ["BoltzTraP2 interpolated the bands from 4986 irreducible k-points. The sums over the Fermi surface are at 300 K, without spin–orbit coupling. The plasma frequency is Drude's, unscreened. All electrons are taken to have one mean free path λ, which isn't calculated. Correlations that make electrons heavier are left out.", "These are the figures of the magnetic order that is given, and can change much with that order.", "The remaining notes are on the crystal's structure and ground state.", "r²SCAN puts the magnetic metals Cr, Fe and Co too low in energy beside many of their compounds, so one that has been made can seem unstable, most of all where that element is among its competing phases.", "r²SCAN can give a metal moments that are too large, or that the real one lacks, and can choose the wrong order."], "structure": {"cell": {"a": 4.253, "c": 20.381}, "sites": [["La", "4e", 0, 0, 0.1823], ["Fe", "2a", 0, 0, 0], ["Al", "8g", 0, 0.5, 0.0629], ["Ge", "4e", 0, 0, 0.3461]], "relaxed_in": "r²SCAN", "starting_structure": "a guess, made by putting other elements into a structure that a learned potential had relaxed, and scaling its cell"}, "values": {"plasma_frequency_eV": 2.22, "rms_fermi_velocity_1e5_m_per_s": 3.75, "resistivity_times_mean_free_path_1e-16_ohm_m2": 40.9, "lowest_plasma_frequency_eV": 1.52, "highest_plasma_frequency_eV": 2.5, "resistivity_times_mean_free_path_along_best_axis_1e-16_ohm_m2": 33.8, "resistivity_times_mean_free_path_along_worst_axis_1e-16_ohm_m2": 71.1, "spin_polarisation_of_current_percent": 23}, "ground_state": {"method": "r²SCAN", "program": "dft", "energy_above_hull_meV_per_atom": 65, "magnetic_order": "ferrimagnetic"}, "notes_on_the_results": {"notes": ["The plasma frequency is 2.50 eV in the ab plane and 1.52 along c, with a root mean square of 2.22.", "The resistivity times λ is 33.8 × 10⁻¹⁶ Ω m² in the ab plane and 71.1 along c, with a harmonic mean of 40.9.", "The mean plasma frequency is 1.75 eV for the majority spin and 1.38 eV for the minority spin, which add in squares. In these sums the two spins have 0.14 and 0.13 states per eV and atom, with root-mean-square velocities of 4.09 and 3.35 × 10⁵ m/s. With one relaxation time, the current's spin polarisation is 23%, in favour of the majority spin."]}, "run_times": {"this_property": ["r²SCAN single point with band energies, 21 runs (18 atoms, 280 k-points, spin-polarised): from 49 s (bands at 50 k-points) to 2.7 min (bands at 623 k-points) on 16 vCPUs (AMD EPYC), summing to 35 min.", "BoltzTraP2, band interpolation and Boltzmann transport, 5 runs (18 atoms): from 3 s (16 bands, 50 irreducible k-points) to 24 s (16 bands, 1,796 irreducible k-points) on 4 vCPUs (Intel Xeon), summing to 40 s.", "BoltzTraP2, band interpolation and Boltzmann transport (18 atoms, 16 bands, 4,986 irreducible k-points): 96 s on 32 vCPUs (AMD EPYC).", "Together these used 10 vCPU-hours."]}}